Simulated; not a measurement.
{"formula": "TlMnGe2Cl8", "space_group": "P-1", "property": "relaxed structure and formation energy", "method": {"name": "r²SCAN+U+rVV10 (U = 1.7 eV on Mn)", "program": "our DFT code", "known_error": "On oxides and halides with a U in our tests, it missed measured formation enthalpies by 0.03 eV per atom and volumes by 2% on average. Its competing phases and elements may have used any of our builds. Put on one zero, their energies agreed within 0.13 meV per atom in nine of ten, but about one magnetic run in fifty ended in another state."}, "notes": ["A learned potential took the relaxation's first steps, and DFT finished it. No distortion of lower symmetry was looked for, except any that an order of spins or orbitals brings, so the crystal may be unstable against one.", "The values with spin–orbit coupling rest on a further run, with no atom moved and the spins started along c. All the others leave it out. In our tests on six compounds, our DFT code and VASP differed by 0.01 eV per atom on average in the coupling's effect on the formation energy.", "The hull is built from a list of measured and predicted phases of these elements, in the same method. Most of those were relaxed by a learned potential and then loosely by DFT, which in a few left the potential's cell as it was.", "The energies of the metals with a U, and of O₂, F₂ and Cl₂, each have a shift that is fitted to measured formation enthalpies.", "A label such as Cl1 counts that element's sites, in the structure's order.", "The formation energy is relative to hcp Tl, Mn's fitted energy, diamond Ge and Cl₂'s fitted energy.", "Our list of phases has no other structure of this formula, so none was compared.", "Its gap is called direct or indirect in the zone of the magnetic cell, which is twice as large as the crystal's primitive cell and folds its bands.", "In our tests on five chlorides and bromides, the gap in r²SCAN with a U was up to 1.5 eV too narrow.", "r²SCAN+U+rVV10 can choose the wrong magnetic order, or give one to a crystal that really has none."], "caution": "Some of these results are doubtful; see the notes after them.", "values": {"formation_energy_eV_per_atom": -1.04, "energy_above_hull_meV_per_atom": 132, "band_gap_eV": 0.75, "gap_is_direct": true, "least_direct_gap_eV": 0.75, "density_g_per_cm3": 3.52, "volume_Å3_per_atom": 27.08, "magnetic_order": "antiferromagnetic", "kind_of_order_is_decided_in_this_method": false, "net_moment_μB_per_formula_unit": 0.0, "formation_energy_with_spin_orbit_eV_per_atom": -1.024, "band_gap_with_spin_orbit_eV": 0.74, "dimensions_of_bonding": 2, "is_polar": false, "nearest_neighbours_Å": {"Ge–Cl": 2.26, "Mn–Cl": 2.27, "Tl–Cl": 3.26}, "neighbours": {"Tl": "10 Cl at 3.26 to 3.65 Å", "Mn": "6 Cl (2 at 2.27, 2 at 2.31 and 2 at 2.71 Å) [MnCl₆ octahedron, uneven bonds, angles 87 to 93°]", "Ge": "4 Cl (3 at 2.26 to 2.54 and 1 at 3.07 Å) [GeCl₃ trigonal pyramid; 2 more Cl at 3.41 to 3.48 Å]", "Cl1": "1 Mn at 2.27 Å, 1 Ge at 3.07 Å and 1 Tl at 3.26 Å", "Cl2": "1 Ge at 2.42 Å, 1 Mn at 2.71 Å (Ge–Cl–Mn 120°) and 1 Tl at 3.29 Å", "Cl3": "1 Mn at 2.31 Å, 1 Ge at 2.54 Å (Mn–Cl–Ge 103°) and 1 Tl at 3.48 Å", "Cl4": "1 Ge at 2.26 Å and 2 Tl at 3.46 and 3.65 Å"}, "shortest_distances_of_other_pairs_Å": {"Mn–Ge": 3.81, "Ge–Ge": 3.9}, "lowest_mixture_of_other_formulas": [{"formula": "TlGeCl3", "space_group": "P2_1/m", "share_of_atoms": 0.417, "formation_energy_eV_per_atom": -1.033, "structure_is_from": "Alexandria"}, {"formula": "GeCl4", "space_group": "P2_1/c", "share_of_atoms": 0.312, "formation_energy_eV_per_atom": -1.065, "structure_is_from": "the Materials Project"}, {"formula": "MnCl2", "space_group": "R-3m", "share_of_atoms": 0.25, "formation_energy_eV_per_atom": -1.635, "structure_is_from": "the Materials Project"}, {"formula": "Ge", "share_of_atoms": 0.021}], "energy_above_that_mixture_meV_per_atom": 132}, "structure": {"cell": {"a": 5.763, "b": 7.405, "c": 8.263, "alpha": 96.2, "beta": 95.24, "gamma": 110.59}, "sites": [["Tl", "1a", 0, 0, 0], ["Mn", "1b", 0, 0, 0.5], ["Ge", "2i", 0.2847, 0.6525, 0.6665], ["Cl", "2i", 0.0377, 0.7702, 0.3102], ["Cl", "2i", 0.2781, 0.2907, 0.3464], ["Cl", "2i", 0.3438, 0.0098, 0.6735], ["Cl", "2i", 0.3355, 0.6976, 0.9441]], "relaxed_in": "r²SCAN+U+rVV10 (U = 1.7 eV on Mn)", "before_relaxation": {"source": "a calculated one from the Alexandria database", "space_group": "P-1", "cell": {"a": 5.975, "b": 7.782, "c": 8.599, "alpha": 96.71, "beta": 94.99, "gamma": 111.07}, "sites": [["Tl", "1a", 0, 0, 0], ["Mn", "1b", 0, 0, 0.5], ["Ge", "2i", 0.2825, 0.6618, 0.6645], ["Cl", "2i", 0.0269, 0.7743, 0.3227], ["Cl", "2i", 0.2927, 0.272, 0.3474], ["Cl", "2i", 0.3232, 0.0012, 0.6689], ["Cl", "2i", 0.3236, 0.7068, 0.9341]]}}, "notes_on_the_results": {"notes": ["Through its 10 Cl, Tl shares faces with 2 Mn, edges with 2 Tl and 4 Ge, and corners with 2 Ge. Through its 6 Cl, Mn shares faces with 2 Tl, and corners with 6 Ge. Through its 4 Cl, Ge shares edges with 2 Tl, and corners with 1 Tl and 3 Mn.", "The strongest bonds, judged by their lengths, form layers, and the shortest contact between those is Ge–Cl at 3.07 Å.", "The magnetic order is undecided, since the lowest states are too close to rank with confidence.", "The gap depends on the order: in r²SCAN+U+rVV10 and on the same k-points, another state, with a net moment of 4.0 μB per formula unit, has a gap that is 0.05 eV narrower.", "Occupations of the d shells' natural orbitals, out of 1 for each spin, with U = 1.7 eV on Mn: Mn, majority 1.00 × 3, 0.99, 0.62 and minority 0.26, 0.12, 0.08, 0.06, 0.05.", "The electrons with a U may settle in several states, and this is the lowest that a search found in this cell."]}, "run_times": {"relaxation_and_ground_state": ["The learned potential PET-OMat, first guess at the structure, which DFT may not use (12 atoms): 11 s on 4 vCPUs (AMD EPYC).", "Our DFT code, r²SCAN+U+rVV10 single point, 19 runs (spin-polarised): from 10 s (12 atoms, 36 k-points) to 27 s (12 atoms, 192 k-points) on 16 vCPUs (Intel Xeon), summing to 5.3 min.", "Our DFT code, r²SCAN+U+rVV10 search for the lowest filling of the orbitals (12 atoms, 8 k-points, spin-polarised, light settings): 26 s on 4 vCPUs (Intel Xeon).", "Our DFT code, r²SCAN+U+rVV10 search for the lowest filling of the orbitals (24 atoms, 6 k-points, spin-polarised, light settings): 25 s on 16 vCPUs (Intel Xeon).", "Our DFT code, r²SCAN+U+rVV10 relaxation, 5 runs (spin-polarised): from 21 s (12 atoms, 60 k-points, 2 steps) to 54 s (24 atoms, 81 k-points, 2 steps) on 16 vCPUs (Intel Xeon), summing to 2.8 min.", "Our DFT code, r²SCAN+U+rVV10 single point with band energies, 3 runs (24 atoms, spin-polarised): from 27 s (20 k-points, bands at 15 k-points) to 96 s (81 k-points, bands at 101 k-points) on 16 vCPUs (Intel Xeon), summing to 3.1 min.", "Our DFT code, r²SCAN+U+rVV10+SOC single point with band energies (24 atoms, 20 k-points, bands at 15 k-points): 86 s on 16 vCPUs (Intel Xeon).", "Together these used 3.5 vCPU-hours."]}}